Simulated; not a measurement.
{"formula": "B4C", "space_group": "Cm", "property": "point defect", "of": {"defect": "Al on C's site", "site": ["C", "2a", 0.8176, 0, 0.701]}, "method": {"name": "HSE06 supercell at one k-point, with the atoms relaxed from where r²SCAN left them after a search in PBEsol, and corrected for its size, with r²SCAN's changes of energy in a larger supercell of 315 atoms", "program": "VASP 6.6.1, with our DFT code for the band gap and the permittivities, and pydefect 0.10.1 for the correction", "known_error": "Only two deep acceptors' levels were checked, which were 0.06 and 0.13 eV deeper than measured; those tests had no larger supercell and no relaxation in the hybrid."}, "notes": ["Only the nearest neighbours are listed, so longer bonds may be left out. An element's sites are numbered in the order in which the structure lists them.", "The remaining notes are on the crystal's structure and ground state.", "The gap in r²SCAN is typically 20 to 30% too narrow, by our tests."], "caution": "Some of these results are doubtful; see the notes after them.", "values": {"host_band_gap_eV": 3.79, "stable_charges": [1, 0], "transition_levels": [{"charges": "+1/0", "above_valence_band_eV": 2.2, "below_conduction_band_eV": 1.59}]}, "structure": {"cell": {"a": 8.753, "b": 5.594, "c": 5.045, "beta": 118.8}, "sites": [["B", "2a", 0, 0, 0], ["B", "2a", 0.1853, 0, 0.6569], ["B", "2a", 0.3835, 0, 0.6313], ["B", "2a", 0.694, 0, 0.8085], ["B", "4b", 0.0249, 0.1625, 0.324], ["B", "4b", 0.1327, 0.2567, 0.1186], ["B", "4b", 0.251, 0.2543, 0.5142], ["B", "4b", 0.3567, 0.161, 0.3041], ["C", "2a", 0.1965, 0, 0.9945], ["C", "2a", 0.5729, 0, 0.9234], ["C", "2a", 0.8176, 0, 0.701]], "relaxed_in": "r²SCAN", "starting_structure": "a calculated one from the Alexandria database"}, "ground_state": {"method": "r²SCAN", "program": "our DFT code", "energy_above_hull_meV_per_atom": 0, "magnetic_order": "none"}, "notes_on_the_results": {"notes": ["Charges from +3 to −1 were calculated, in a supercell of 120 atoms whose images lie 10.1 Å apart. There, at one mean-value k-point, away from Γ, VASP relaxed 78 defect structures with PBEsol, and then, with r²SCAN, the best at each charge that the defect held. A relaxation stops, often at its first step in the second functional, once it is predicted to gain under 4 meV more in the first or 8 meV in the second, and that gain is counted. One that runs out of steps may have up to 50 meV left. The size correction (after Kumagai and Oba) uses a static permittivity of 7.3 to 8.2 by axis. Each of three sites of C had its own search through the charges. The numbers here are for the site C3, on which the defect costs least in r²SCAN, to within 0.05 eV, at a charge of 0.", "VASP then relaxed the perfect cell and five of the defect's structures in HSE06, on the same lattice. The perfect cell's atoms hardly moved. The valence-band top is the perfect cell's highest level, moved by r²SCAN's step from its k-point to the true top. The gap of 3.79 eV is HSE06's by our DFT code on r²SCAN's structure, less the 0.01 eV by which relaxing narrowed it at the cell's k-point.", "With r²SCAN, VASP also relaxed the states that are stable or nearly so in a larger supercell, of 315 atoms whose images lie 13.3 Å apart, and corrected them likewise. That changed their energies by 0.00 eV at +1 and +0.02 eV at 0. HSE06 wasn't run in that cell, and its energies at those charges are given the same changes.", "As the Fermi level rises through the gap, the defect's charge goes from +1 to 0. (+1/0) lies 2.20 eV above the valence-band top and 1.59 eV below the conduction-band bottom. No negative state was found to be stable in the gap.", "Counting from the valence-band top, the study from r²SCAN's energies, in HSE06's gap of 3.80 eV on r²SCAN's structure, has (+1/0) at 2.16 eV.", "At a charge of 0, with one unpaired electron and 50% of the atoms' spin on one B, it has 1 C at 1.85 Å and 6 B at 1.93 to 2.25 Å, where C had 4 B at 1.43 to 1.61 Å, and lies 1.6 Å off the site, and one B atom has moved 1.8 Å towards the defect's site. At a charge of +1, it has 1 C at 1.87 Å and 8 B at 1.98 to 2.23 Å, where C had 4 B at 1.43 to 1.61 Å, and lies 1.7 Å off the site, and one B atom has moved 1.7 Å towards the defect's site.", "The defect's own relaxation in HSE06 gained 0.04 eV at +3, 0.02 eV at +2, 0.01 eV at +1, 0.02 eV at 0 and 0.02 eV at −1.", "The levels on the other sites are only for information, and are from r²SCAN's energies in the first supercell, counted from HSE06's valence-band top. On C1 it costs 1.13 eV more in mid-gap, and has (+2/+1) at 0.18 eV; (+1/0) at 0.41 eV; (0/−1) at 1.23 eV. On C2 it costs 0.82 eV more in mid-gap, and has (+1/0) at 3.26 eV; (0/−1) at 3.49 eV.", "HSE06 often makes so wide a gap too narrow, by a few tenths of an eV or, in the widest, by over 2 eV, so levels may lie further from one edge or both than is given, and one just inside the true gap may be missed."]}, "run_times": {"this_property": ["Our DFT code, r²SCAN single point (15 atoms, 80 k-points): 5 s on 4 vCPUs (AMD EPYC).", "Our DFT code, HSE06 single point with band energies (15 atoms, 60 k-points, bands at 4 k-points): 23 s on 16 vCPUs (AMD EPYC).", "Our DFT code, r²SCAN single point with band energies (15 atoms, 180 k-points, bands at 4 k-points): 7 s on 4 vCPUs (AMD EPYC).", "Our DFT code, r²SCAN DFPT Γ-point phonons, permittivity and Born charges with their ground state (15 atoms, 80 k-points, 80-point k-mesh for the density and further k-points of its own for the field's response): 17 s on 16 vCPUs (AMD EPYC).", "pydefect, finite-size charge corrections, 85 runs: 2 to 3 s each on 4 vCPUs, summing to 3.4 min.", "Its runs, timed or not, include those on the perfect crystal, and the semilocal search for the defect's structures."]}}